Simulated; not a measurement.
{"material": "amorphous Y₀.₆Ti₀.₄O₁.₇ on SiGe", "family": "amorphous insulators on silicon, germanium and other cubic channels", "design": {"channel": "SiGe", "host": "Y", "guest": "Ti", "share": 0.4, "nitrogen": 0}, "what": "one periodic stack of amorphous Y₀.₆Ti₀.₄O₁.₇ and SiGe(001), with two interfaces", "formula": "Ti17Y26Ge44O89Si44", "method": "A stack is periodic, with two abrupt interfaces on SiGe(001), and has no native oxide, interlayer, hydrogen or fixed charge. The insulator has just enough extra anions to take the electrons of the faces' cut bonds. The channel is an unstrained, ordered cell of eight atoms, and not a random alloy. The insulator was melted and quenched between the faces by the learned potential PET-MAD, with every mass set to 25 u, under restraints that keep the channel whole, its back bonds free of anions, the anions apart and the film unpolarised. Then r²SCAN relaxed it for up to about eight steps at one k-point, with the channel's inner planes held, and lined up the two sides by the potentials at their atoms. The insulator's edges are medians over 6 cells of the glass alone, which PET-MAD quenched and r²SCAN relaxed. They are from PBE0 with 1/ε∞ of exact exchange, in one snapshot of PET-MAD's zero-point and 300 K vibrations. The channel's edges are HSE06's at r²SCAN's lattice, with the valence edge raised as spin–orbit coupling raises r²SCAN's. The code is our DFT code, but for the channel's lattice and spin–orbit shift and the glass's ε∞, which are VASP's.", "check_against_measurements": {"summary": "This method failed its check, against internal photoemission from one group on 12 channels and photoemission from seven groups on silicon. Between channels, a change in the insulator's conduction edge over the channel's valence edge was 0.68 eV off (root mean square), where 0.5 was allowed and predicting no change gives 0.70. A change of insulator was 0.69 eV off for electrons, against 0.64, and 0.87 for holes, against 0.92. Without silica, both were about twice as far off as predicting no change. Against internal photoemission, the conduction edges of insulators other than silica lay 0.5 eV too low on silicon, on average, and 0.5 eV too high on germanium. Barriers for holes were 0.7 eV too high on average, and Al₂O₃'s and HfO₂'s on silicon 0.9 to 2.3 eV too high. Nine of the alloy channels weren't compared, SiGe among them. The channel's gap, which the barrier for electrons subtracts, is unchecked, as are the density, the permittivity and the bonds.", "properties": {}}, "caveats": ["The potential feels no long-range field, and it sets where the ions near the interface end up, and so the interface's dipole. Melting eight pairs again in r²SCAN moved their mean barriers by up to 0.7 eV, and the standard errors leave that out.", "A stack has a gap if r²SCAN gives it over 0.3 eV at its one k-point. The others are averaged in, and the mean is unsound if they are the majority.", "By our own rule, a cell is partly crystallised if its cations' strongest Bragg peak is over half a perfect crystal's. Glassy ones have 0.15 to 0.4 of it, and some lie between.", "The hybrid's gaps of these glasses can miss those of real films by about 2 eV either way. Silica's is 9.9 eV against a measured 8.9 (Afanas'ev and Stesmans, 2000)."], "this_stack": {"electron_barrier_ev": 1.782, "hole_barrier_ev": 2.808, "r2scan_gap_at_one_k_point_ev": 1.035}, "mean_of_all_stacks": {"electron_barrier_ev": 1.374, "hole_barrier_ev": 3.218, "percent_with_a_gap": 100.0}, "partly_crystallised": false, "strongest_bragg_peak_of_the_cations": 0.204, "mean_atom_of_the_channel_faces": {"bonds_to_insulator_anions": 2.0, "bonds_to_insulator_cations": 0.0, "bonds_along_the_face": 0.0, "share_with_under_four_bonds": 0.0}, "largest_force_left_ev_angstrom": 0.36, "quench_ps": 13.8, "structure_from_learned_potential": {"lattice_angstrom": [[11.106, 0.0, 0.0], [0.0, 11.106, 0.0], [0.0, 0.0, 30.48]], "sites_fractional": [["Si", 0.0193, 0.0245, 0.4608], ["Ge", 0.2392, 0.2332, 0.4586], ["Si", 0.0296, 0.5235, 0.4554], ["Ge", 0.2402, 0.7257, 0.4517], ["Si", 0.5099, 0.0165, 0.4631], ["Ge", 0.7298, 0.2143, 0.4533], ["Si", 0.5184, 0.5188, 0.4511], ["Ge", 0.7291, 0.7359, 0.4641], ["Si", 0.122, 0.373, 0.4119], ["Ge", 0.3818, 0.1222, 0.4123], ["Si", 0.1172, 0.8785, 0.4141], ["Ge", 0.3801, 0.6197, 0.4049], ["Si", 0.6225, 0.3708, 0.4108], ["Ge", 0.883, 0.1141, 0.409], ["Si", 0.6147, 0.8747, 0.416], ["Ge", 0.8821, 0.6349, 0.4145], ["Si", 0.0011, 0.2498, 0.3651], ["Ge", 0.2479, 0.9992, 0.3668], ["Si", 0.0029, 0.7532, 0.3659], ["Ge", 0.2441, 0.4946, 0.3638], ["Si", 0.5012, 0.2484, 0.3651], ["Ge", 0.7426, 0.9938, 0.3663], ["Si", 0.5048, 0.7533, 0.3648], ["Ge", 0.7525, 0.5021, 0.3673], ["Si", 0.1223, 0.125, 0.3188], ["Ge", 0.3778, 0.375, 0.3188], ["Si", 0.1223, 0.625, 0.3188], ["Ge", 0.3778, 0.875, 0.3188], ["Si", 0.6223, 0.125, 0.3188], ["Ge", 0.8778, 0.375, 0.3188], ["Si", 0.6223, 0.625, 0.3188], ["Ge", 0.8778, 0.875, 0.3188], ["Si", 0.0027, 0.0, 0.2733], ["Ge", 0.2472, 0.25, 0.2733], ["Si", 0.0027, 0.5, 0.2733], ["Ge", 0.2472, 0.75, 0.2733], ["Si", 0.5027, 0.0, 0.2733], ["Ge", 0.7472, 0.25, 0.2733], ["Si", 0.5027, 0.5, 0.2733], ["Ge", 0.7472, 0.75, 0.2733], ["Si", 0.1223, 0.375, 0.2277], ["Ge", 0.3778, 0.125, 0.2277], ["Si", 0.1223, 0.875, 0.2277], ["Ge", 0.3778, 0.625, 0.2277], ["Si", 0.6223, 0.375, 0.2277], ["Ge", 0.8778, 0.125, 0.2277], ["Si", 0.6223, 0.875, 0.2277], ["Ge", 0.8778, 0.625, 0.2277], ["Si", 0.0027, 0.25, 0.1822], ["Ge", 0.2472, 0.0, 0.1822], ["Si", 0.0027, 0.75, 0.1822], ["Ge", 0.2472, 0.5, 0.1822], ["Si", 0.5027, 0.25, 0.1822], ["Ge", 0.7472, 0.0, 0.1822], ["Si", 0.5027, 0.75, 0.1822], ["Ge", 0.7472, 0.5, 0.1822], ["Si", 0.1223, 0.125, 0.1366], ["Ge", 0.3778, 0.375, 0.1366], ["Si", 0.1223, 0.625, 0.1366], ["Ge", 0.3778, 0.875, 0.1366], ["Si", 0.6223, 0.125, 0.1366], ["Ge", 0.8778, 0.375, 0.1366], ["Si", 0.6223, 0.625, 0.1366], ["Ge", 0.8778, 0.875, 0.1366], ["Si", 0.0056, 0.9999, 0.0922], ["Ge", 0.2491, 0.2503, 0.0897], ["Si", 0.0045, 0.5019, 0.0892], ["Ge", 0.2449, 0.7531, 0.0884], ["Si", 0.5025, 0.0042, 0.0907], ["Ge", 0.7487, 0.2473, 0.0876], ["Si", 0.5041, 0.4994, 0.0913], ["Ge", 0.7569, 0.7425, 0.0916], ["Si", 0.1281, 0.3819, 0.0437], ["Ge", 0.3843, 0.1313, 0.0423], ["Si", 0.1157, 0.8827, 0.042], ["Ge", 0.3951, 0.6393, 0.0469], ["Si", 0.6153, 0.3735, 0.0423], ["Ge", 0.8971, 0.1259, 0.0444], ["Si", 0.6303, 0.8742, 0.052], ["Ge", 0.8906, 0.6287, 0.0405], ["Si", 0.0385, 0.2357, 0.9977], ["Ge", 0.2431, 0.0163, 0.9963], ["Si", 0.977, 0.7863, 0.9921], ["Ge", 0.2706, 0.5118, 0.0026], ["Si", 0.4697, 0.2805, 0.9918], ["Ge", 0.7647, 0.9836, 0.0059], ["Si", 0.5395, 0.7471, 0.0012], ["Ge", 0.7347, 0.5152, 0.0007], ["Y", 0.4967, 0.9024, 0.6421], ["Y", 0.8741, 0.9156, 0.7817], ["Ti", 0.5487, 0.2658, 0.8755], ["O", 0.9337, 0.361, 0.66], ["O", 0.2944, 0.2676, 0.5109], ["O", 0.3055, 0.9589, 0.5841], ["O", 0.1632, 0.5097, 0.5938], ["O", 0.0658, 0.6222, 0.7693], ["O", 0.7, 0.4683, 0.5461], ["O", 0.4921, 0.2123, 0.9447], ["O", 0.769, 0.4421, 0.9512], ["O", 0.9279, 0.3257, 0.5726], ["O", 0.6993, 0.9104, 0.6297], ["Ti", 0.3357, 0.9833, 0.8322], ["Ti", 0.1878, 0.6349, 0.6393], ["Ti", 0.4075, 0.8367, 0.7418], ["Y", 0.6823, 0.727, 0.7196], ["O", 0.9376, 0.9337, 0.6061], ["O", 0.3058, 0.5736, 0.6735], ["O", 0.0403, 0.7785, 0.9448], ["Y", 0.8994, 0.2326, 0.7132], ["O", 0.6312, 0.6382, 0.9888], ["Y", 0.5867, 0.3478, 0.7332], ["O", 0.3835, 0.7027, 0.8851], ["Y", 0.7978, 0.2171, 0.929], ["O", 0.7702, 0.3392, 0.7641], ["O", 0.2997, 0.6989, 0.7697], ["O", 0.6198, 0.6137, 0.466], ["Y", 0.7443, 0.2044, 0.8166], ["O", 0.5595, 0.2855, 0.8158], ["O", 0.923, 0.0349, 0.9305], ["O", 0.2046, 0.3074, 0.6833], ["O", 0.2868, 0.7126, 0.5861], ["O", 0.2858, 0.976, 0.9418], ["Ti", 0.7329, 0.5233, 0.8918], ["Y", 0.6296, 0.2248, 0.6317], ["Y", 0.358, 0.2859, 0.8032], ["O", 0.1242, 0.1224, 0.4714], ["O", 0.803, 0.1299, 0.6231], ["O", 0.5135, 0.8123, 0.5746], ["O", 0.1574, 0.1572, 0.9796], ["Y", 0.8682, 0.5239, 0.7831], ["O", 0.2572, 0.6046, 0.9556], ["O", 0.4552, 0.5056, 0.5826], ["O", 0.9214, 0.9006, 0.8563], ["O", 0.3736, 0.4293, 0.7523], ["Y", 0.5389, 0.9876, 0.9185], ["O", 0.6915, 0.1677, 0.703], ["O", 0.5264, 0.7406, 0.7722], ["O", 0.8913, 0.1802, 0.8624], ["O", 0.963, 0.2824, 0.9574], ["Ti", 0.6009, 0.0659, 0.7373], ["Y", 0.4928, 0.5319, 0.6555], ["O", 0.0723, 0.5647, 0.6762], ["O", 0.4514, 0.4693, 0.4958], ["O", 0.8014, 0.2514, 0.5049], ["O", 0.5463, 0.2664, 0.5636], ["O", 0.6903, 0.0634, 0.964], ["O", 0.435, 0.9831, 0.5074], ["O", 0.8454, 0.8534, 0.978], ["O", 0.0724, 0.8587, 0.7639], ["O", 0.3736, 0.3905, 0.9767], ["Y", 0.2845, 0.5568, 0.5423], ["O", 0.6378, 0.1253, 0.8783], ["O", 0.2103, 0.8822, 0.8452], ["O", 0.9666, 0.4375, 0.8427], ["O", 0.4834, 0.1694, 0.7493], ["O", 0.5978, 0.6969, 0.652], ["O", 0.7515, 0.763, 0.519], ["Y", 0.0488, 0.2569, 0.8118], ["Y", 0.7127, 0.7439, 0.5889], ["O", 0.4648, 0.5475, 0.8242], ["O", 0.8338, 0.6666, 0.905], ["O", 0.1193, 0.7859, 0.6553], ["Y", 0.3812, 0.1414, 0.5589], ["O", 0.8242, 0.7307, 0.7737], ["Y", 0.1722, 0.4607, 0.7283], ["O", 0.3753, 0.1265, 0.8606], ["O", 0.8324, 0.5835, 0.7078], ["O", 0.6864, 0.8553, 0.8946], ["O", 0.9947, 0.0601, 0.6834], ["O", 0.1238, 0.1367, 0.8726], ["O", 0.3223, 0.7397, 0.502], ["O", 0.702, 0.0326, 0.783], ["O", 0.4791, 0.0992, 0.63], ["O", 0.8396, 0.8715, 0.7025], ["O", 0.6953, 0.3452, 0.883], ["Ti", 0.8436, 0.98, 0.6498], ["O", 0.9547, 0.4719, 0.4968], ["Ti", 0.8458, 0.3943, 0.5314], ["Y", 0.3908, 0.5233, 0.9072], ["O", 0.7308, 0.5597, 0.8345], ["Ti", 0.5453, 0.4198, 0.5454], ["Ti", 0.3679, 0.8333, 0.5527], ["O", 0.1951, 0.4112, 0.8131], ["Y", 0.9158, 0.1122, 0.5614], ["O", 0.682, 0.416, 0.6579], ["Ti", 0.4363, 0.5792, 0.7703], ["Y", 0.1333, 0.9796, 0.6287], ["Y", 0.0987, 0.3277, 0.6172], ["Ti", 0.3347, 0.2178, 0.6625], ["O", 0.4965, 0.8338, 0.9628], ["O", 0.1458, 0.6011, 0.4764], ["O", 0.1388, 0.6592, 0.8536], ["O", 0.2933, 0.2545, 0.6077], ["Y", 0.1465, 0.0426, 0.7376], ["O", 0.9478, 0.9915, 0.504], ["O", 0.3986, 0.3436, 0.8773], ["O", 0.9546, 0.1119, 0.7738], ["O", 0.362, 0.817, 0.6885], ["O", 0.6193, 0.1108, 0.4753], ["O", 0.8362, 0.6016, 0.6136], ["Y", 0.2588, 0.2228, 0.9121], ["Ti", 0.8395, 0.824, 0.9075], ["Y", 0.9896, 0.7272, 0.7078], ["O", 0.5852, 0.573, 0.9036], ["O", 0.4666, 0.9087, 0.8517], ["Ti", 0.9839, 0.049, 0.8794], ["O", 0.5653, 0.5468, 0.7289], ["O", 0.0106, 0.3632, 0.7515], ["Y", 0.5563, 0.7216, 0.8512], ["O", 0.0834, 0.1394, 0.5906], ["O", 0.2592, 0.0684, 0.678], ["O", 0.2102, 0.1715, 0.7839], ["O", 0.5557, 0.917, 0.7155], ["O", 0.3293, 0.9585, 0.7703], ["Ti", 0.1556, 0.7387, 0.7983], ["Y", 0.2258, 0.782, 0.9114], ["Ti", 0.832, 0.4932, 0.6564], ["O", 0.1837, 0.4128, 0.902], ["O", 0.4725, 0.3196, 0.672], ["Ti", 0.1155, 0.4904, 0.8569]]}, "structure_after_r2scan": {"lattice_angstrom": [[11.106, 0.0, 0.0], [0.0, 11.106, 0.0], [0.0, 0.0, 30.48]], "sites_fractional": [["Si", 0.0178, 0.0212, 0.4591], ["Ge", 0.2346, 0.2325, 0.4581], ["Si", 0.0217, 0.5169, 0.4544], ["Ge", 0.2353, 0.7163, 0.4513], ["Si", 0.5076, 0.0155, 0.4608], ["Ge", 0.7271, 0.2122, 0.451], ["Si", 0.5164, 0.5141, 0.4505], ["Ge", 0.7243, 0.7317, 0.4635], ["Si", 0.1178, 0.3693, 0.4115], ["Ge", 0.3788, 0.1241, 0.4117], ["Si", 0.1168, 0.8731, 0.4146], ["Ge", 0.3782, 0.6167, 0.4047], ["Si", 0.6211, 0.3683, 0.41], ["Ge", 0.8815, 0.1136, 0.408], ["Si", 0.613, 0.8711, 0.416], ["Ge", 0.8789, 0.634, 0.4142], ["Si", 0.9991, 0.2479, 0.364], ["Ge", 0.2465, 0.9969, 0.3667], ["Si", 0.0013, 0.7515, 0.3655], ["Ge", 0.2416, 0.4919, 0.3634], ["Si", 0.4993, 0.2474, 0.3641], ["Ge", 0.7407, 0.9911, 0.3658], ["Si", 0.5029, 0.7515, 0.3644], ["Ge", 0.7511, 0.5004, 0.3668], ["Si", 0.1223, 0.125, 0.3188], ["Ge", 0.3778, 0.375, 0.3188], ["Si", 0.1223, 0.625, 0.3188], ["Ge", 0.3778, 0.875, 0.3188], ["Si", 0.6223, 0.125, 0.3188], ["Ge", 0.8778, 0.375, 0.3188], ["Si", 0.6223, 0.625, 0.3188], ["Ge", 0.8778, 0.875, 0.3188], ["Si", 0.0027, 0.0, 0.2733], ["Ge", 0.2472, 0.25, 0.2733], ["Si", 0.0027, 0.5, 0.2733], ["Ge", 0.2472, 0.75, 0.2733], ["Si", 0.5027, 0.0, 0.2733], ["Ge", 0.7472, 0.25, 0.2733], ["Si", 0.5027, 0.5, 0.2733], ["Ge", 0.7472, 0.75, 0.2733], ["Si", 0.1223, 0.375, 0.2277], ["Ge", 0.3778, 0.125, 0.2277], ["Si", 0.1223, 0.875, 0.2277], ["Ge", 0.3778, 0.625, 0.2277], ["Si", 0.6223, 0.375, 0.2277], ["Ge", 0.8778, 0.125, 0.2277], ["Si", 0.6223, 0.875, 0.2277], ["Ge", 0.8778, 0.625, 0.2277], ["Si", 0.0027, 0.25, 0.1822], ["Ge", 0.2472, 0.0, 0.1822], ["Si", 0.0027, 0.75, 0.1822], ["Ge", 0.2472, 0.5, 0.1822], ["Si", 0.5027, 0.25, 0.1822], ["Ge", 0.7472, 0.0, 0.1822], ["Si", 0.5027, 0.75, 0.1822], ["Ge", 0.7472, 0.5, 0.1822], ["Si", 0.1223, 0.125, 0.1366], ["Ge", 0.3778, 0.375, 0.1366], ["Si", 0.1223, 0.625, 0.1366], ["Ge", 0.3778, 0.875, 0.1366], ["Si", 0.6223, 0.125, 0.1366], ["Ge", 0.8778, 0.375, 0.1366], ["Si", 0.6223, 0.625, 0.1366], ["Ge", 0.8778, 0.875, 0.1366], ["Si", 0.0019, 0.0014, 0.0917], ["Ge", 0.2494, 0.2495, 0.0887], ["Si", 0.0018, 0.5021, 0.0892], ["Ge", 0.2428, 0.7539, 0.0891], ["Si", 0.5006, 0.0051, 0.09], ["Ge", 0.7466, 0.2491, 0.0888], ["Si", 0.4989, 0.5058, 0.0931], ["Ge", 0.7551, 0.7433, 0.0918], ["Si", 0.1203, 0.3764, 0.0436], ["Ge", 0.3869, 0.134, 0.0387], ["Si", 0.1125, 0.8807, 0.042], ["Ge", 0.3867, 0.6371, 0.0464], ["Si", 0.6152, 0.3845, 0.047], ["Ge", 0.8853, 0.1227, 0.0437], ["Si", 0.6229, 0.8683, 0.0516], ["Ge", 0.8846, 0.6274, 0.0397], ["Si", 0.0231, 0.2338, 0.9976], ["Ge", 0.2352, 0.0161, 0.9966], ["Si", 0.9741, 0.7821, 0.9926], ["Ge", 0.2634, 0.5036, 0.004], ["Si", 0.4833, 0.2999, 0.995], ["Ge", 0.7569, 0.9732, 0.0053], ["Si", 0.5273, 0.745, 0.0003], ["Ge", 0.7226, 0.5216, 0.0002], ["Y", 0.4884, 0.8842, 0.6413], ["Y", 0.8699, 0.8956, 0.7828], ["Ti", 0.5437, 0.3022, 0.8843], ["O", 0.9154, 0.3423, 0.6595], ["O", 0.285, 0.2664, 0.5115], ["O", 0.2864, 0.9422, 0.5803], ["O", 0.1526, 0.4936, 0.5943], ["O", 0.0518, 0.5978, 0.7728], ["O", 0.6881, 0.4544, 0.5458], ["O", 0.5579, 0.2628, 0.9517], ["O", 0.7587, 0.4438, 0.952], ["O", 0.9163, 0.3141, 0.5719], ["O", 0.6869, 0.891, 0.6296], ["Ti", 0.3292, 0.9519, 0.8294], ["Ti", 0.1762, 0.6125, 0.641], ["Ti", 0.3953, 0.8159, 0.74], ["Y", 0.6709, 0.7091, 0.7189], ["O", 0.9233, 0.9155, 0.603], ["O", 0.2971, 0.5511, 0.674], ["O", 0.032, 0.7715, 0.9441], ["Y", 0.8822, 0.2106, 0.7123], ["O", 0.618, 0.6398, 0.9823], ["Y", 0.5695, 0.3308, 0.7327], ["O", 0.3898, 0.687, 0.8926], ["Y", 0.7779, 0.2055, 0.9323], ["O", 0.75, 0.3151, 0.7646], ["O", 0.2848, 0.6798, 0.7671], ["O", 0.6174, 0.6079, 0.4662], ["Y", 0.6989, 0.1883, 0.8189], ["O", 0.5406, 0.3094, 0.8234], ["O", 0.9086, 0.0378, 0.932], ["O", 0.186, 0.2859, 0.6812], ["O", 0.2796, 0.6925, 0.5872], ["O", 0.2648, 0.9799, 0.9401], ["Ti", 0.7258, 0.4927, 0.8911], ["Y", 0.6133, 0.2038, 0.6303], ["Y", 0.3457, 0.2633, 0.8078], ["O", 0.1251, 0.116, 0.4704], ["O", 0.7874, 0.1112, 0.6212], ["O", 0.5032, 0.7973, 0.5747], ["O", 0.1406, 0.1517, 0.98], ["Y", 0.8487, 0.5037, 0.7837], ["O", 0.2399, 0.5937, 0.9564], ["O", 0.4429, 0.4848, 0.5819], ["O", 0.9115, 0.8754, 0.8586], ["O", 0.3625, 0.4053, 0.7539], ["Y", 0.5434, 0.9629, 0.9148], ["O", 0.6769, 0.1452, 0.7012], ["O", 0.5127, 0.7199, 0.7717], ["O", 0.8621, 0.1431, 0.8545], ["O", 0.9474, 0.2781, 0.9567], ["Ti", 0.5985, 0.0432, 0.7384], ["Y", 0.4816, 0.5144, 0.6539], ["O", 0.0645, 0.5424, 0.6787], ["O", 0.447, 0.4607, 0.4943], ["O", 0.797, 0.2455, 0.5036], ["O", 0.5346, 0.2489, 0.5622], ["O", 0.6789, 0.0405, 0.9613], ["O", 0.4324, 0.9829, 0.5048], ["O", 0.8402, 0.8431, 0.9778], ["O", 0.0637, 0.8343, 0.7647], ["O", 0.3731, 0.3917, 0.9776], ["Y", 0.2728, 0.5375, 0.5415], ["O", 0.6029, 0.139, 0.8822], ["O", 0.2061, 0.8518, 0.8448], ["O", 0.9482, 0.4199, 0.8414], ["O", 0.4987, 0.1505, 0.7626], ["O", 0.5865, 0.6778, 0.6518], ["O", 0.747, 0.7553, 0.519], ["Y", 0.0268, 0.2347, 0.8089], ["Y", 0.7032, 0.7283, 0.5876], ["O", 0.4305, 0.5383, 0.8252], ["O", 0.8308, 0.641, 0.9053], ["O", 0.105, 0.7642, 0.6553], ["Y", 0.3682, 0.1243, 0.5563], ["O", 0.816, 0.7118, 0.7721], ["Y", 0.158, 0.4288, 0.7298], ["O", 0.3316, 0.0963, 0.8545], ["O", 0.8177, 0.5615, 0.7077], ["O", 0.6792, 0.8277, 0.895], ["O", 0.9792, 0.0401, 0.6793], ["O", 0.0947, 0.1216, 0.8679], ["O", 0.3135, 0.7245, 0.5028], ["O", 0.7022, 0.0093, 0.7821], ["O", 0.4635, 0.0793, 0.6268], ["O", 0.8304, 0.8491, 0.7009], ["O", 0.7293, 0.3308, 0.8773], ["Ti", 0.8341, 0.962, 0.648], ["O", 0.9472, 0.4652, 0.4961], ["Ti", 0.8377, 0.3868, 0.5309], ["Y", 0.3542, 0.5012, 0.9056], ["O", 0.71, 0.5605, 0.8361], ["Ti", 0.5344, 0.4024, 0.544], ["Ti", 0.3537, 0.8113, 0.554], ["O", 0.1795, 0.3863, 0.8143], ["Y", 0.9008, 0.1004, 0.5595], ["O", 0.6623, 0.3952, 0.6576], ["Ti", 0.4175, 0.5592, 0.7693], ["Y", 0.1177, 0.9592, 0.6256], ["Y", 0.0841, 0.3109, 0.6162], ["Ti", 0.3171, 0.1974, 0.6598], ["O", 0.4734, 0.8346, 0.9641], ["O", 0.1405, 0.5909, 0.4752], ["O", 0.145, 0.631, 0.8558], ["O", 0.2792, 0.2393, 0.6055], ["Y", 0.1344, 0.026, 0.7352], ["O", 0.9438, 0.9891, 0.502], ["O", 0.3781, 0.3063, 0.8846], ["O", 0.9552, 0.0847, 0.7676], ["O", 0.3538, 0.7953, 0.6866], ["O", 0.6189, 0.1078, 0.4728], ["O", 0.8221, 0.5813, 0.6136], ["Y", 0.2268, 0.188, 0.9107], ["Ti", 0.8349, 0.7952, 0.9087], ["Y", 0.977, 0.7044, 0.7088], ["O", 0.5593, 0.4821, 0.8993], ["O", 0.468, 0.8891, 0.8488], ["Ti", 0.9592, 0.0316, 0.8791], ["O", 0.5503, 0.5281, 0.7286], ["O", 0.9873, 0.3464, 0.7505], ["Y", 0.5457, 0.6951, 0.8497], ["O", 0.0679, 0.1236, 0.5899], ["O", 0.2453, 0.0474, 0.6746], ["O", 0.1941, 0.1713, 0.7747], ["O", 0.543, 0.8982, 0.7157], ["O", 0.3156, 0.9404, 0.7674], ["Ti", 0.1453, 0.7138, 0.7991], ["Y", 0.2245, 0.7701, 0.914], ["Ti", 0.813, 0.4723, 0.6561], ["O", 0.1651, 0.3915, 0.9024], ["O", 0.4559, 0.2913, 0.6735], ["Ti", 0.0979, 0.468, 0.8569]]}, "definitions": "The barrier for holes is the channel's valence edge less the insulator's, and that for electrons is the insulator's conduction edge less the channel's. By our own rule, the glass's valence edge passes over one filled level for every 20 anions, which in oxides usually puts it 0.2 to 0.7 eV under the highest, and with nitrogen can put it further. Its conduction edge passes over up to as many empty levels that are spread over fewer than ten atoms.", "run_times": ["r²SCAN and HSE06 on the channel's crystal in our DFT code (8 atoms): 40 s on 16 vCPUs (AMD EPYC).", "melt, quench and vibrations of the glass with PET-MAD, 6 runs (100 atoms): 2,021 to 2,573 s each on 4 vCPUs (AMD EPYC).", "r²SCAN relaxation of the glass in our DFT code, 6 runs (100 atoms): 117 to 569 s each on 16 vCPUs (AMD EPYC, Intel Xeon).", "levels of the glass in our DFT code, once with HSE06 and twice with dielectric-dependent PBE0, 6 runs (100 atoms): 233 to 410 s each on 16 vCPUs (AMD EPYC, Intel Xeon).", "melt and quench of the insulator on the channel with PET-MAD, 10 runs (220 atoms): 956 to 1,367 s each on 16 vCPUs (AMD EPYC).", "r²SCAN relaxation of the stack in our DFT code, 10 runs (220 atoms): 163 to 294 s each on 16 vCPUs (AMD EPYC, Intel Xeon)."]}